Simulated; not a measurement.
{"formula": "BaCaSn", "space_group": "Pnma", "property": "Raman spectrum", "method": {"name": "harmonic modes at Γ, from force constants, Born charges and Raman tensors by perturbation theory in r²SCAN, with Placzek's formula for a powder's areas at 532 nm and 300 K, off resonance", "program": "The DFT code, with our own scripts for the modes, their symmetries and their areas", "known_error": "In our tests on 40 insulators, half of 110 measured Raman lines were met within 1.4%, and nine in ten within 7%."}, "notes": ["Strongest means of largest area. Widths aren't calculated, and a narrow line may stand taller.", "The values leave out spin–orbit coupling."], "caution": "Some of these results are doubtful; see the notes after them.", "structure": {"cell": {"a": 8.898, "b": 5.318, "c": 9.674}, "sites": [["Ba", "4c", 0.0207, 0.25, 0.1818], ["Ca", "4c", 0.1441, 0.25, 0.5728], ["Sn", "4c", 0.2768, 0.25, 0.8929]], "relaxed_in": "r²SCAN", "starting_structure": "a calculated one from the Materials Project"}, "values": {"lines_allowed_by_symmetry": 18, "strongest_line_cm-1": null, "strongest_line_percent_of_area": null, "strongest_line_efficiency_1e-9_per_cm_per_sr": null, "total_efficiency_1e-9_per_cm_per_sr": null, "lines": [{"frequency_cm-1": 53, "symmetry": "Ag", "area_percent_of_strongest": null, "kinetic_energy_and_motion": "Ba 68%, Sn 29%"}, {"frequency_cm-1": 61, "symmetry": "Ag", "area_percent_of_strongest": null, "kinetic_energy_and_motion": "Ba 74%, Sn 23%"}, {"frequency_cm-1": 63, "symmetry": "B1g", "area_percent_of_strongest": null, "kinetic_energy_and_motion": "Ba 96%"}, {"frequency_cm-1": 65, "symmetry": "B3g", "area_percent_of_strongest": null, "kinetic_energy_and_motion": "Ba 100%"}, {"frequency_cm-1": 66, "symmetry": "B2g", "area_percent_of_strongest": null, "kinetic_energy_and_motion": "Ba 90%"}, {"frequency_cm-1": 75, "symmetry": "B3g", "area_percent_of_strongest": null, "kinetic_energy_and_motion": "Sn 92%"}, {"frequency_cm-1": 78, "symmetry": "B1g", "area_percent_of_strongest": null, "kinetic_energy_and_motion": "Sn 95%"}, {"frequency_cm-1": 79, "symmetry": "B2g", "area_percent_of_strongest": null, "kinetic_energy_and_motion": "Ba 89%"}, {"frequency_cm-1": 80, "symmetry": "Ag", "area_percent_of_strongest": null, "kinetic_energy_and_motion": "Ba 47%, Sn 41%"}, {"frequency_cm-1": 86, "symmetry": "Ag", "area_percent_of_strongest": null, "kinetic_energy_and_motion": "Sn 92%"}, {"frequency_cm-1": 94, "symmetry": "B2g", "area_percent_of_strongest": null, "kinetic_energy_and_motion": "Sn 95%"}, {"frequency_cm-1": 107, "symmetry": "B2g", "area_percent_of_strongest": null, "kinetic_energy_and_motion": "Sn 88%"}, {"frequency_cm-1": 147, "symmetry": "B2g", "area_percent_of_strongest": null, "kinetic_energy_and_motion": "Ca 98%"}, {"frequency_cm-1": 153, "symmetry": "Ag", "area_percent_of_strongest": null, "kinetic_energy_and_motion": "Ca 88%"}, {"frequency_cm-1": 161, "symmetry": "Ag", "area_percent_of_strongest": null, "kinetic_energy_and_motion": "Ca 89%"}, {"frequency_cm-1": 166, "symmetry": "B3g", "area_percent_of_strongest": null, "kinetic_energy_and_motion": "Ca 91%"}, {"frequency_cm-1": 169, "symmetry": "B2g", "area_percent_of_strongest": null, "kinetic_energy_and_motion": "Ca 91%"}, {"frequency_cm-1": 172, "symmetry": "B1g", "area_percent_of_strongest": null, "kinetic_energy_and_motion": "Ca 91%"}], "optical_modes_by_where_symmetry_allows_them": {"Raman": "6Ag + 3B1g + 6B2g + 3B3g", "infrared": "5B1u + 2B2u + 5B3u", "neither Raman nor infrared": "3Au"}, "mean_electronic_permittivity": 14.15}, "ground_state": {"method": "r²SCAN", "program": "dft", "energy_above_hull_meV_per_atom": 0, "magnetic_order": "none"}, "notes_on_the_results": {"notes": ["In r²SCAN the least direct gap is only 0.54 eV, under our limit of 0.7 eV, below which a response of third order depends strongly on the gap, and may not be converged. So the lines' areas are unsettled, and nothing that rests on them counts as a value.", "By the unsettled areas, the line of largest area, at 161 cm⁻¹ and of symmetry Ag, has an efficiency of 8412 × 10⁻⁹ per cm and steradian, and 20% of the area of all the lines. Together, they have 41214 × 10⁻⁹ per cm and steradian.", "The line at 61 cm⁻¹ is 90% as strong as the strongest, so a small error could make them change places.", "With a least direct gap of only 0.54 eV in r²SCAN, the Raman strengths are rough, and in our test a gap of 1.2 eV gave ZnO the wrong strongest line. They grow fast as a gap narrows, so any error in the gap shows in them, and a laser of 2.33 eV that is near the real gap, or above it, gives other strengths, by resonance.", "A separate calculation of its harmonic spectrum, by frozen waves, found no imaginary mode at its own wavevectors.", "The remaining notes are on the crystal's structure and ground state.", "At its size, the gap in r²SCAN is typically 20 to 40% too narrow, by our tests, and can be under half the real one."]}, "run_times": {"this_property": ["r²SCAN DFPT Γ-point phonons, permittivity and Born charges with their ground state (12 atoms, 90 k-points, 360-point k-mesh for the density and further k-points of its own for the field's response): 20 s on one H100 GPU.", "r²SCAN DFPT Raman tensors and χ⁽²⁾ with their ground state (12 atoms, 45 k-points, 588-point k-mesh for the density and further k-points of its own for the field's response): 63 min on 16 vCPUs (Intel Xeon).", "Together these used 17 vCPU-hours and 20 s of an H100."]}}